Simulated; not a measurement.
{"material": "amorphous Si₅₅Al₄₅ oxynitride with 31% N", "nominal_atomic_percent": {"Al": 17.74, "N": 18.78, "O": 41.8, "Si": 21.68}, "how_its_cells_were_made": "The learned potential PET-MAD-S 1.6 cooled 6 melts of about 99 atoms (starting temperature 3900 to 4300 K) at 85 to 95 K/ps, with its pressure corrected to DFT's, to 45% of their starting temperature, and then to 300 K in a few ps. VASP, in r²SCAN+rVV10 without spin, then relaxed each glass's atoms and volume at 0 K. Springs kept the hot anions from pairing. So fast a quench leaves more disorder than a real glass has, and the composition may really crystallise or unmix.", "cell": "Number 1 of 6. One cell's values scatter about the glass's.", "atoms_in_the_cell": {"Al": 17, "N": 19, "O": 41, "Si": 22}, "structure": {"method": "A learned potential's quench, last relaxed in r²SCAN+rVV10 by our DFT code.", "cubic_cell_side_angstrom": 10.821, "positions_angstrom": {"Al": [[6.58, 3.25, 9.96], [8.94, 9.88, 6.83], [1.47, 6.75, 7.56], [3.4, 3.0, 5.32], [9.59, 2.56, 10.73], [1.72, 6.07, 1.97], [2.08, 0.04, 0.48], [6.37, 0.46, 7.6], [10.23, 4.25, 8.26], [3.85, 7.34, 3.54], [3.85, 10.33, 8.17], [4.69, 5.7, 6.38], [6.24, 3.16, 6.42], [1.78, 0.78, 4.51], [8.94, 4.93, 5.56], [7.34, 0.69, 4.61], [8.14, 8.32, 9.63]], "N": [[6.37, 6.11, 7.23], [0.88, 5.18, 8.15], [3.43, 1.2, 5.09], [10.47, 2.58, 7.59], [9.34, 6.93, 9.97], [8.79, 9.99, 10.24], [8.61, 10.24, 5.08], [2.41, 9.7, 7.27], [5.14, 10.13, 6.73], [10.07, 2.8, 1.64], [3.81, 8.35, 5.13], [6.28, 0.07, 9.41], [8.25, 0.64, 7.88], [6.25, 1.45, 5.98], [0.89, 7.93, 8.81], [2.04, 3.44, 6.37], [10.53, 10.33, 7.6], [5.74, 10.33, 4.18], [7.27, 4.99, 9.94]], "O": [[8.77, 4.39, 3.53], [2.0, 7.54, 3.04], [10.14, 1.21, 9.72], [10.47, 8.95, 3.15], [6.6, 3.46, 8.11], [2.98, 3.55, 9.0], [1.67, 9.76, 4.5], [6.52, 8.03, 5.45], [3.2, 5.8, 7.36], [8.71, 4.88, 7.52], [7.31, 2.08, 3.52], [5.68, 10.07, 1.18], [7.75, 9.32, 2.7], [4.71, 3.9, 6.18], [10.81, 8.79, 0.38], [6.04, 4.41, 2.97], [4.06, 1.25, 8.36], [1.11, 6.46, 0.4], [4.54, 5.91, 4.56], [9.75, 4.14, 9.97], [1.18, 10.37, 9.74], [2.16, 9.79, 1.87], [0.46, 1.48, 5.36], [7.34, 4.01, 5.34], [8.1, 8.4, 7.6], [0.26, 0.43, 0.94], [4.05, 9.6, 9.8], [10.4, 4.08, 5.46], [5.03, 2.8, 10.39], [9.0, 5.27, 1.3], [1.35, 7.57, 6.02], [1.3, 1.36, 2.95], [8.64, 6.63, 5.61], [3.56, 5.79, 2.33], [9.47, 0.48, 2.88], [7.88, 2.03, 10.36], [0.5, 5.05, 2.69], [3.61, 3.54, 3.68], [2.84, 1.46, 10.76], [6.47, 8.31, 10.12], [5.25, 8.08, 2.8]], "Si": [[1.28, 9.03, 2.99], [0.46, 2.89, 6.12], [4.47, 4.8, 3.31], [10.68, 1.36, 2.27], [2.29, 4.36, 7.77], [9.12, 9.82, 3.51], [8.79, 5.46, 10.54], [4.88, 0.55, 5.39], [0.2, 7.43, 10.29], [6.09, 9.43, 2.62], [7.46, 7.26, 6.5], [3.71, 2.24, 9.64], [5.3, 9.04, 5.41], [7.3, 3.66, 3.7], [10.43, 10.27, 10.57], [9.98, 1.07, 8.03], [1.05, 9.52, 8.28], [2.34, 8.82, 5.82], [7.22, 5.04, 8.24], [5.59, 9.66, 10.38], [7.88, 0.46, 9.61], [9.92, 4.38, 2.3]]}}, "density": {"method": "The volume that VASP's r²SCAN+rVV10 gave after the learned potential's quench.", "known_error": "It was 4% from the measured density (root mean square) in 45 oxide glasses and dense films.", "g_per_cm3": 2.62}, "thermal_conductivity": {"method": "Calculated by the harmonic theory of Allen and Feldman, in r²SCAN+rVV10 without spin, by our plane-wave PAW DFT code. That relaxed the cell's atoms again at its volume, to 0.003 eV/Å, and found its force constants by perturbation theory, at 500 eV and Γ. They were interpolated to 4×4×4 wavevectors, with the long-ranged forces of the Born charges. A mode's diffusivity sums its couplings to the others by the heat flux, and we gave that sum's delta function a Gaussian's standard deviation of 1.6 meV, which is four spacings of the lower half of the modes. The modes have Bose–Einstein statistics, and the structure is frozen at every temperature. Anharmonicity, the long free paths of sound waves, any electrons' heat and a film's interfaces are left out.", "known_error": "It usually reads low, and it failed its check on films. For about 55 bulk oxide glasses at room temperature, it gave a median 0.8 of the measured value, and 0.65 to 1.1 for eight in ten. About a quarter of those were measured as diffusivities, which we multiplied by our own heat capacities. For 19 oxide and nitride films the median was 0.8 too, but that range was 0.5 to 1.6, and it predicted the changes between one laboratory's films no better than assuming none. In–Zn and In–Ga–Zn oxides read 0.45 to 0.75, and no oxide of Hf or Zr could be checked. Other temperatures are nearly unchecked, and the cold values can be much lower still, as Si₃N₄'s was at 100 K.", "at_300_k_w_per_m_k": 1.04, "along_x_y_and_z_at_300_k_w_per_m_k": [1.15, 1.04, 0.917], "by_temperature_w_per_m_k": {"100 K": 0.422, "150 K": 0.647, "200 K": 0.816, "250 K": 0.941, "300 K": 1.04, "400 K": 1.16, "500 K": 1.24, "600 K": 1.29}}, "dielectric_response": {"method": "Perturbation theory in r²SCAN+rVV10 by our DFT code, on a shifted 2×2×2 mesh, with the ions' part from the harmonic modes at Γ. One soft mode can dominate that part in a cell.", "known_error": "These weren't themselves checked against measurements. In 356 oxide cells both constants were a median 2% above those of a method in VASP, whose static constant erred by about 25% against measured oxides. That one was 1.6 to 1.8 times too high for five of nine films with much La or Zr, and only 0.4 to 0.6 of the four highest measured constants, those of Nb₂O₅, SrTa₂O₆, LaLuO₃ and a bismuth borate.", "electronic_dielectric_constant": 2.77, "static_dielectric_constant": 6.4, "mean_born_charges_e": {"Al": 2.67, "N": -2.11, "O": -1.8, "Si": 3.12}}, "run_times": ["r²SCAN+rVV10 relaxation, perturbation theory with a field and Allen–Feldman sums in our DFT code (99 atoms): 390 s on 16 vCPUs (AMD EPYC)."]}